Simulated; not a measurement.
{"formula": "NH4Br", "space_group": "P-43m", "property": "band gap under pressure", "method": {"name": "r²SCAN+rVV10, from cells of slightly less and more volume with the shape and atoms relaxed, at 0 K", "program": "dft", "known_error": "In our tests of r²SCAN on nine mostly stiff crystals without moments, the gap's dE/d ln V was on average 1.0 eV from the measured one and its dE/dP 7 meV per GPa, though a soft crystal's error per GPa can be many times that."}, "notes": ["Its molecules, chains or layers are only weakly bound to one another, so the modulus, and any slope per GPa, is rough.", "The remaining notes are on the crystal's structure and ground state.", "In a crystal of molecules, the gap in r²SCAN+rVV10 was typically 35 to 45% narrower than by G₀W₀ in our tests."], "values": {"gap_slope_with_pressure_meV_per_GPa": 193, "gap_slope_with_log_volume_eV": -4.67, "least_direct_gap_slope_with_log_volume_eV": -4.26, "hydrostatic_bulk_modulus_GPa": 24.2}, "measured": ["Measured on NH4Br (cubic, Pm-3m): bulk modulus 17.3 GPa (single crystal, 298 K).", "Measured on NH4Br (solid, Pm-3m): bulk modulus 16.6 GPa (single crystal, 300 K, from single-crystal elastic constants, cubic).", "Measured on NH4Br (solid, Pm-3m): bulk modulus 16.7 GPa (single crystal, 280 K, from single-crystal elastic constants, cubic)."], "structure": {"cell": {"a": 3.985}, "sites": [["N", "1a", 0, 0, 0], ["H", "4e", 0.1496, 0.1496, 0.1496], ["Br", "1b", 0.5, 0.5, 0.5]], "relaxed_in": "r²SCAN+rVV10", "starting_structure": "a measured one, of the deuterated compound, from the Crystallography Open Database"}, "ground_state": {"method": "r²SCAN+rVV10", "program": "dft", "energy_above_hull_meV_per_atom": 0, "band_gap_eV": 4.8, "magnetic_order": "none"}, "notes_on_the_results": {"notes": ["With 2% less and more volume (steps of 0.02 in ln V), and the shape and atoms relaxed, the pressure changes by +0.50 and −0.46 GPa, which is a bulk modulus of 24.2 GPa.", "The r²SCAN+rVV10 gap changes by +95 meV when squeezed and by −92 meV when stretched, so dE/d ln V is −4.67 eV and dE/dP is 193.4 meV per GPa.", "The least direct gap changes by +86 meV when squeezed and by −84 meV when stretched, so its dE/d ln V is −4.26 eV and its dE/dP is 176.2 meV per GPa."]}, "run_times": {"this_property": ["r²SCAN+rVV10 relaxation in a fixed cell, 3 runs (6 atoms, 686 k-points): from 6 s (1 step) to 9 s (3 steps) on 4 vCPUs (Intel Xeon), summing to 22 s.", "r²SCAN+rVV10 single point with band energies, 3 runs (6 atoms, 128 k-points): from 4 s (bands at 37 k-points) to 5 s (bands at 29 k-points) on 4 vCPUs (Intel Xeon), summing to 14 s.", "Together these used 2.4 vCPU-minutes."]}}